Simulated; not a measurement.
{"formula": "Ca3(BO3)2", "space_group": "R-3c", "property": "point defect", "of": {"defect": "Ge on B's site"}, "method": {"name": "HSE06 supercell at one k-point, with the atoms held where r²SCAN left them after a search in PBEsol, and corrected for its size", "program": "VASP 6.6.1, with our DFT code for the band gap and the permittivities, and pydefect 0.10.1 for the correction"}, "notes": ["Charges from +1 to −3 were calculated, in a supercell of 88 atoms whose images lie 10.7 Å apart. There, at one mean-value k-point, away from Γ, VASP relaxed 15 defect structures with PBEsol, and then, with r²SCAN, the best at each charge that the defect held. A relaxation stops, often at its first step in the second functional, once it is predicted to gain under 4 meV more in the first or 8 meV in the second, and that gain is counted. One that runs out of steps may have up to 50 meV left. The size correction (after Kumagai and Oba) uses a static permittivity of 9.1 to 12.4 by axis.", "Only the nearest neighbours are listed, so longer bonds may be left out.", "The remaining notes are on the crystal's structure and ground state.", "The gap in r²SCAN is typically 20 to 30% too narrow, by our tests."], "caution": "Some of these results are doubtful; see the notes after them.", "structure": {"cell": {"a": 8.624, "c": 11.773}, "sites": [["Ca", "18e", 0.3586, 0, 0.25], ["B", "12c", 0, 0, 0.1174], ["O", "36f", 0.0129, 0.1663, 0.385]], "relaxed_in": "r²SCAN", "starting_structure": "a measured one from the Crystallography Open Database"}, "values": {"host_band_gap_eV": 6.75, "stable_charges": null, "transition_levels": [{"charges": "+1/0", "above_valence_band_eV": 2.56, "below_conduction_band_eV": 4.2}, {"charges": "0/-1", "above_valence_band_eV": 3.21, "below_conduction_band_eV": 3.54}, {"charges": "-1/-3", "above_valence_band_eV": null, "below_conduction_band_eV": null}]}, "ground_state": {"method": "r²SCAN", "program": "our DFT code", "energy_above_hull_meV_per_atom": 0, "magnetic_order": "none"}, "notes_on_the_results": {"notes": ["VASP then ran HSE06 on five of the defect's structures and on the perfect cell, with the atoms held. Those are the states that were stable in r²SCAN or might become so, and the hybrid hasn't tested any other charge. The valence-band top is the perfect cell's highest level, moved by r²SCAN's step from its k-point to the true top, and the gap of 6.8 eV is HSE06's by our DFT code.", "The study in r²SCAN has these doubts. At a charge of −3, but for the move of the conduction-band bottom to HSE06's, electrons are bound hardly more deeply than in the perfect crystal, if at all, and may lie on the host. So that charge isn't counted. Whether a charge more negative than −1 is stable isn't known, since that turns on an energy that this method can't give. The hybrid ran only on its structures, so a level beside a charge of −3 isn't settled here either.", "As the Fermi level rises through the gap, the defect's charge seems to go from +1 to 0, then −1, then −3. (+1/0) lies 2.56 eV above the valence-band top and 4.20 eV below the conduction-band bottom. (0/−1) lies 3.21 eV above the valence-band top and 3.54 eV below the conduction-band bottom. (−1/−3) isn't settled, and came out 6.34 eV above the valence-band top and 0.42 eV below the conduction-band bottom. It takes more than one electron at once (negative U), and there the charge −2 lies 0.28 eV higher.", "Counting from the valence-band top, the study from r²SCAN's energies, in the same gap, has (+1/0) at 2.39 eV; (0/−1) at 3.21 eV; (−1/−3) at 6.24 eV. Not all of that study's levels are settled.", "At a charge of +1, it has 3 O at 1.70 Å, where B had 3 O at 1.38 Å. At a charge of 0, with one unpaired electron and 39% of the atoms' spin on one Ge, it has 3 O at 1.79 Å, where B had 3 O at 1.38 Å, and lies 0.6 Å off the site. At a charge of −1, it has 3 O at 1.84 Å, where B had 3 O at 1.38 Å, and lies 0.7 Å off the site. At a charge of −3, it has 2 O at 1.90 Å and 1 B at 2.22 Å, where B had 3 O at 1.38 Å (of which 1 O is now 3.21 Å away), and lies 0.8 Å off the site, and one O atom has moved 1.6 Å away from the defect's site.", "HSE06 often makes so wide a gap too narrow, by a few tenths of an eV or, in the widest, by over 2 eV, so levels may lie further from one edge or both than is given, and one just inside the true gap may be missed.", "The remaining notes are on the crystal's structure and ground state.", "Learned potentials relaxed some other structures of this formula and put them higher, and DFT didn't calculate them, so one may still be lower."], "on_the_method": {"known_error": "Twenty donors' levels were 0.13 eV from measured ones on average, but the eight deeper than 0.1 eV were 0.3 off and the worst 1.2."}}, "run_times": {"this_property": ["Our DFT code, r²SCAN single point (22 atoms, 50 k-points): 4 s on 4 vCPUs (AMD EPYC 9R45).", "Our DFT code, HSE06 single point with band energies (22 atoms, 3×3×3 k-mesh, bands at 1 k-point): 49 s on 16 vCPUs (AMD EPYC).", "Our DFT code, r²SCAN single point with band energies (22 atoms, 108 k-points, bands at 4 k-points): 10 s on 4 vCPUs (AMD EPYC).", "Our DFT code, r²SCAN DFPT Γ-point phonons, permittivity and Born charges with their ground state (22 atoms, 50 k-points, further k-points of its own for the field's response): 35 s on 16 vCPUs (AMD EPYC).", "pydefect, finite-size charge corrections, 21 runs: 2 to 3 s each on 4 vCPUs, summing to 50 s.", "Its runs, timed or not, include those on the perfect crystal, and the semilocal search for the defect's structures."]}}